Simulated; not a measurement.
{"formula": "Ca3AgZn", "space_group": "P2_1/m", "property": "optical response and colour of a metal", "method": {"name": "r²SCAN", "program": "dft", "known_error": "In our tests on 21 metals, its reflectance near 633 nm missed the measured one by 4 percentage points in the median, but by 19 to 28 in copper, TiN and AuAl₂, and in an earlier test by 38 in VN."}, "notes": ["The spectrum is that of independent particles, without local fields or spin–orbit coupling. The free electrons' damping isn't calculated, but taken as 0.1 eV. The transitions between bands are smeared by 0.1 eV, and their lifetimes, which would smooth peaks and dips, are left out.", "A reflectance is a flat surface's at normal incidence, and the colour is that of its mirror reflection in daylight. They and ε are means over polarisations. The film is free-standing and has that mean ε, and the sunlight is AM1.5G. The sphere is far smaller than the wavelength, and a value for a range is a mean over photon energy.", "r²SCAN puts the filled d bands of Ag too high, so any transitions from them begin too low, in a true metal by some tenths of an eV.", "The lowest plasmon is taken as the first energy at which ε₁ rises through zero with an ε₂ under 2, or under 5 if that zero is sharp. The strongest peak of energy loss can lie far higher."], "values": {"unscreened_plasma_energy_of_free_electrons_eV": 3.51, "least_unscreened_plasma_energy_over_polarisations_eV": 2.88, "polarisation_of_plasmon_and_onset": "in the direction in which the crystal conducts best", "lowest_plasmon_eV": 4.1, "interband_onset_eV": null, "width_of_clear_window_above_plasmon_eV": 0.0, "reflectance_percent": {"450 nm": 66, "550 nm": 75, "633 nm": 75, "650 nm": 76}, "permittivity_at_633_nm": {"ε1": -11, "ε2": 6.9}, "interband_ε2": {"0.5 eV": 95, "0.75 eV": 48, "1 eV": 33, "1.25 eV": 18, "1.5 eV": 12, "2 eV": 6.4, "3 eV": 2.6, "5 eV": 2.9}, "plasmonic_quality_−ε1/ε2_at_633_nm": 1.6, "colour_CIELAB": {"L*": 89, "a*": -2, "b*": 7, "C*": 7}, "sunlight_absorbed_by_an_opaque_piece_percent": 25, "daylight_through_a_10_nm_film_percent": 52, "width_of_hyperbolic_range_eV": 0.0, "absorption_of_a_small_sphere_in_water_um2_per_um3": {"400 to 700 nm": 57, "700 to 1350 nm": 4.3}, "mean_interband_ε2_from_800_to_2500_nm": 36}, "structure": {"cell": {"a": 8.356, "b": 4.249, "c": 8.759, "beta": 110.21}, "sites": [["Ca", "2e", 0.0863, 0.25, 0.223], ["Ca", "2e", 0.3124, 0.25, 0.927], ["Ca", "2e", 0.6409, 0.25, 0.4117], ["Ag", "2e", 0.6381, 0.25, 0.7994], ["Zn", "2e", 0.0526, 0.25, 0.5748]], "relaxed_in": "r²SCAN", "starting_structure": "a calculated one from the Alexandria database"}, "ground_state": {"method": "r²SCAN", "program": "dft", "energy_above_hull_meV_per_atom": 13, "magnetic_order": "none"}, "notes_on_the_results": {"notes": ["The free electrons' plasma energy is 3.51 eV (4.3 along b, 3.2 at 52° from a and 2.9 at 32° from c). The plasmon is given for light polarised in the direction in which the crystal conducts best. With the transitions between bands, the lowest plasmon lies at 4.10 eV, where that polarisation's ε₁ rises through zero and ε₂, with the free electrons' part, is 1.9.", "Up to 8 eV, the mean ε₂ of the transitions between bands has a local peak of 4.0 at 5.6 eV. For light polarised in the direction in which the crystal conducts best, the ε₂ of the transitions between bands is already over 1 at 0.3 eV, the lowest energy that is looked at, so no onset is given. It is over 1 at the plasmon, so no clear window, in which it would stay under 1, opens there.", "At 633 nm, by axis, ε is −12 + 5.3i along b, −11 + 7.5i at 5° from a and −9.5 + 7.8i nearly perpendicular to the ab plane. Depending on the polarisation, the reflectance runs from 70 to 81%, a contrast of 11 points.", "Between 0.5 and 5 eV, a small sphere of it in water absorbs with its most prominent peak at 3.07 eV, where its cross-section for each volume is 122 μm² per μm³ and ε is −3.1 + 2.2i for the polarisation that absorbs most. The sphere's plasmon needs ε₁ near −3.5 and a small ε₂.", "From 4.10 eV to 4.39 eV, ε₁ is negative for one polarisation and positive for another, and that is the widest of several such stretches. But to count as hyperbolic it has to be larger in size than ε₂ in both, and no such range is 0.05 eV wide. Within that stretch it comes nearest at 4.29 eV, where ε is −0.34 + 1.8i at 5° from c and 0.36 + 2.1i along b."]}, "run_times": {"this_property": ["r²SCAN single point with independent-particle optics (10 atoms, 200 k-points, 110 empty bands): 65 min on 4 vCPUs (AMD EPYC)."]}}